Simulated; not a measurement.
{"formula": "Nb3Ga", "space_group": "Pm-3n", "property": "vacancy", "of": {"defect": "Nb vacancy", "charge": 0}, "method": {"name": "r²SCAN supercell, relaxed in a fixed cell", "program": "dft", "known_error": "In 25 pure metals the vacancy's energy was 0.3 eV from the measured one on average and up to 1.1 eV off; no alloy or metallic compound was checked, and of magnetic compounds only two oxides, whose O vacancies were 0.3 and 0.9 eV too high."}, "notes": ["It is in a supercell of 64 atoms that repeats every 10.3 Å."], "caution": "Some of these results are doubtful; see the notes after them.", "structure": {"cell": {"a": 5.164}, "sites": [["Nb", "6c", 0.25, 0, 0.5], ["Ga", "2a", 0, 0, 0]], "relaxed_in": "r²SCAN", "starting_structure": "a measured one from the Crystallography Open Database"}, "values": {"formation_energy_with_its_atom_put_in_its_element_eV": 1.76, "the_same_with_no_atom_moved_eV": 2.08, "element_as": "bcc Nb (space group Im-3m)", "change_of_net_moment_muB": 0.0}, "ground_state": {"method": "r²SCAN", "program": "dft", "energy_above_hull_meV_per_atom": 45, "magnetic_order": "none"}, "notes_on_the_results": {"notes": ["Relaxing moves the nearest atoms: 2 Nb by 0.23 Å inwards; 4 Ga by 0.05 Å outwards.", "A learned potential (PET-OMat) gave DFT its first guess, and found no other low minimum by pushing the atoms around this vacancy.", "The crystal lies above a mixture that has elemental Nb, so Nb's chemical potential in it may be above the element's, which would raise the energy by as much."]}, "run_times": {"this_property": ["The learned potential PET-OMat, relaxations of a supercell with a vacancy (63 atoms, 1 defect position): 38 s on 16 vCPUs (AMD EPYC).", "r²SCAN relaxation in a fixed cell, 2 runs (3×3×3 k-mesh): 41 s (63 atoms, 6 steps) and 48 s (64 atoms, 5 steps) on 16 vCPUs (AMD EPYC).", "r²SCAN single point, 5 runs: from 29 s (63 atoms, 3×3×3 k-mesh) to 1.7 min (63 atoms, 128 k-points) on 16 vCPUs (AMD EPYC), summing to 6.0 min.", "r²SCAN single point, 2 runs (8 atoms): 6 s (6×6×6 k-mesh) and 10 s (1,024 k-points) on 4 vCPUs (AMD EPYC).", "Together these used 2.2 vCPU-hours.", "Its runs, timed or not, include those on the perfect crystal, but not any shared ones behind its element's energy."]}}